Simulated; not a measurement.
{"formula": "K2Cu3RuF12", "space_group": "C2", "property": "magnetic ground state among collinear orders", "method": {"name": "r²SCAN", "program": "dft", "known_error": "On insulators without a U in our tests, it told rightly whether a magnet has a net moment or is an antiferromagnet in 124 of 135, missed measured ordered moments by 0.4 μB on average, and gave an order to 9 of 22 that really have none. Its competing phases and elements may have used any of our builds. Put on one zero, their energies agreed within 0.13 meV per atom in nine of ten, but about one magnetic run in fifty ended in another state."}, "notes": ["The moments are spins alone, and a site's is that within a sphere whose radius is about 0.4 of its atom's shortest bond. That holds only a third to three quarters of a 4d or 5d ion's spin.", "A label such as Cu1 counts that element's sites, in the structure's order."], "caution": "Some of these results are doubtful; see the notes after them.", "values": {"magnetic_order": "antiferromagnetic", "kind_of_order_is_decided_in_this_method": false, "net_moment_μB_per_formula_unit": 0.0, "site_moments_μB": {"Cu1": [0.76, -0.76], "Cu2": [0.75, -0.75], "Ru": [1.18, -1.18], "F4": [0.06, -0.06], "F2": [0.05, -0.05], "F1": [0.06, -0.06], "F5": [0.11, -0.11]}, "list_of_orders": [{"order": "spins opposed in 2/3 of the Cu–Cu pairs at 3.47 Å, 1/3 of the Cu–Ru pairs at 3.85 Å and 2/3 of the Cu–Cu pairs at 6.02 Å", "energy_meV_per_magnetic_atom": -15.9}, {"order": "the ground state's order (spins opposed in 2/3 of the Cu–Cu pairs at 3.47 Å, 1/3 of the Cu–Ru pairs at 3.85 Å and 1/3 of the Cu–Cu pairs at 6.02 Å)", "energy_meV_per_magnetic_atom": -15.5}, {"order": "spins opposed in 2/3 of the Cu–Cu pairs at 3.47 Å, 2/3 of the Cu–Ru pairs at 3.85 Å and 2/3 of the Cu–Cu pairs at 6.02 Å", "energy_meV_per_magnetic_atom": -14.6}, {"order": "parallel spins", "energy_meV_per_magnetic_atom": 0}, {"order": "Cu opposed to Ru (spins opposed in none of the Cu–Cu pairs at 3.47 Å, all of the Cu–Ru pairs at 3.85 Å and none of the Cu–Cu pairs at 6.02 Å)", "energy_meV_per_magnetic_atom": 4.1}]}, "structure": {"cell": {"a": 12.051, "b": 6.983, "c": 7.721, "beta": 121.19}, "sites": [["K", "4c", 0.0933, 0, 0.3058], ["Cu", "2a", 0, 0.5486, 0], ["Cu", "4c", 0.2478, 0.3065, 0.0014], ["Ru", "2b", 0, 0.5678, 0.5], ["F", "4c", 0.0843, 0.5765, 0.3458], ["F", "4c", 0.1154, 0.774, 0.6564], ["F", "4c", 0.1197, 0.7502, 0.0546], ["F", "4c", 0.1206, 0.3682, 0.6594], ["F", "4c", 0.1236, 0.3511, 0.0768], ["F", "4c", 0.1791, 0.0558, 0.9364]], "relaxed_in": "r²SCAN", "starting_structure": "a calculated one from the Alexandria database"}, "ground_state": {"method": "r²SCAN", "program": "dft", "energy_above_hull_meV_per_atom": 39}, "notes_on_the_results": {"notes": ["By their coarse meshes of k-points, the list's energies can be several meV off.", "The crystal's relaxation began in space group R-3m with 18 atoms in the primitive cell, and didn't keep that symmetry.", "The magnetic order is undecided, since the lowest states are too close to rank with confidence. One of them has a net moment of 3.0 μB per formula unit, and the values are for another. Spins are parallel out to 3.43 Å, and opposed in all of the Cu2–Cu2 pairs at 3.49 Å and in all of the Cu1–Cu2 pairs at 3.54 Å. The spins form (010) layers 1.8 Å apart, two up and two down.", "This is the lowest state found from ten collinear starts. The list's distances and energies, per Cu or Ru atom, are from rougher runs with fewer k-points, on the structure relaxed from parallel spins. With the two compared states relaxed and with the full k-points, this state lies 21 meV per Cu or Ru atom below parallel spins. The order that is lowest in the list ends 0.7 meV per Cu or Ru atom above this one. The gap depends on the order: in r²SCAN and on the same k-points, another state, with a net moment of 3.0 μB per formula unit, has a gap that is 0.16 eV narrower. The list leaves out further states, from −14.1 up.", "This order drops a symmetry axis through the Ru ions, whose partly filled d level can then take a filling of its orbitals that parallel spins may have missed. So its difference from parallel spins may not be a coupling of the spins, and the order is in doubt.", "Without a U, the gap in r²SCAN of a compound with moments on an open d shell can be several times too narrow.", "The ground state leaves out spin–orbit coupling, which is strong on Ru, and can change or remove the moments, and with them the order and any gap."]}}